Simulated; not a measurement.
{"formula": "CaMo3(BO3)4", "space_group": "C2", "property": "refractive index and optical absorption", "method": {"name": "r²SCAN+U by independent particles, moved to HSE06's gap, without excitons, local fields, phonons or spin–orbit coupling", "program": "dft", "known_error": "We have no test on magnets, and in our tests on 54 other crystals with direct gaps over 1.2 eV, it missed the refractive index measured below the gap by 3% on average."}, "notes": ["Those differ slightly, which adds to the error of any difference between the runs, and can by itself fail a check.", "In a magnet one shift for all transitions is crude, and those within an ion's own shell, which colour many such crystals, are missing.", "The onsets share the error of HSE06's gap. In our one test on a magnet of a 4d or 5d metal HSE06's gap was about 2 eV wider than the measured one, and in 44 magnetic insulators of 3d metals it missed by 0.7 eV on average.", "Coordinates of k are in the reciprocal axes of the conventional cell.", "The remaining notes are on the crystal's structure and ground state.", "The gap in r²SCAN+U may be too narrow, but a U on Mo or W can also open a gap in a crystal that is really a metal.", "r²SCAN+U can choose the wrong magnetic order, or give one to a crystal that really has none.", "With a U, an order of the d orbitals can distort a crystal far more than it really does."], "caution": "Some of these results are doubtful; see the notes after them.", "structure": {"cell": {"a": 7.74, "b": 9.726, "c": 6.263, "beta": 111.65}, "sites": [["Ca", "2a", 0, 0, 0], ["Mo", "2a", 0, 0.4427, 0], ["Mo", "4c", 0.2261, 0.7698, 0.5499], ["B", "2b", 0, 0.0484, 0.5], ["B", "2b", 0, 0.4953, 0.5], ["B", "4c", 0.2204, 0.7223, 0.0563], ["O", "2b", 0, 0.6349, 0.5], ["O", "2b", 0, 0.906, 0.5], ["O", "4c", 0.0638, 0.4243, 0.3539], ["O", "4c", 0.0752, 0.1126, 0.3608], ["O", "4c", 0.1677, 0.7992, 0.1999], ["O", "4c", 0.1959, 0.5826, 0.0224], ["O", "4c", 0.1965, 0.2905, 0.08]], "relaxed_in": "r²SCAN+U (U = 2.7 eV on Mo)", "starting_structure": "a calculated one from the Alexandria database"}, "values": {"refractive_index_at_long_wavelengths": 2.0, "electronic_permittivity": 4.01, "refractive_index_at_589_nm": 1.92, "refractive_index_at_589_nm_by_polarisation": {"at 54° from a": 1.81, "along b": 1.97, "at 33° from c": 1.99}, "birefringence_at_long_wavelengths": 0.101, "birefringence_at_589_nm": 0.181, "abbe_number": null, "onset_of_direct_absorption_at_1_per_μm_eV": 1.03, "onset_above_band_gap_eV": 0.17, "onset_of_direct_absorption_at_10_per_μm_eV": 4.43, "direct_absorption_at_589_nm_per_μm": 0.76, "efficiency_of_an_ideal_solar_cell_0.5_μm_thick_by_direct_absorption_percent": 16.3}, "ground_state": {"method": "r²SCAN+U", "program": "dft", "energy_above_hull_meV_per_atom": 58, "magnetic_order": "ferromagnetic"}, "notes_on_the_results": {"notes": ["Every transition is moved up by 0.09 eV, which makes the least direct gap 0.91 eV, as in HSE06. The band gap in HSE06 is 0.86 eV, and without phonons nothing is absorbed between the two.", "The transition across r²SCAN+U's least direct gap, at a point near k = (0.84, 0, −0.26), is weak: its Kane energy 2|p|²/m is 0.02 eV, as a mean over polarisations. No transition at that point up to 3.0 eV higher has a mean Kane energy of 1 eV.", "Some polarisation reaches 1 per μm at 0.92 eV, and each has done so by 3.12 eV. But they don't all reach it at once until 4.12 eV.", "Up to 8 eV, the mean ε₂, smoothed, has peaks of 0.62 at 1.2 eV, 0.52 at 1.7 eV and 1.5 at 5.3 eV.", "Light of 589 nm lies above the direct gap, so the index there is the real part of a complex one, which we haven't tested and which can change fast with the wavelength. The mean index rises by 0.1307 from 656 to 486 nm, for an Abbe number of 7.1, which doesn't count, since the crystal absorbs at or near those wavelengths.", "Sunlight (AM1.5G) offers 52.1 mA/cm² above the band gap of 0.86 eV, of which a film 500 nm thick on a mirror, with no reflection at its front, absorbs 31.4. With only the radiative loss of a perfect absorber with that gap, a film's efficiency would be 16.3%.", "HSE06 can hold up moments and open a false gap in a compound of a 4d or 5d metal that is really a metal, as many ruthenates and molybdates are.", "The remaining notes are on the crystal's structure and ground state.", "The crystal's relaxation began in space group R32 with 20 atoms in the primitive cell, and didn't keep that symmetry.", "A U works against bonds between atoms of Mo or W, and favours moments in their place: in our tests with r²SCAN, it removed the pairs of MoO₂'s measured structure, and took the real La₂Mo₂O₇ from 9 to 67 meV per atom above the hull. Here such atoms have moments and lie near enough to bond, so those moments, the structure and any gap may be false, and the crystal may seem more stable than it is."]}, "run_times": {"this_property": ["HSE06 single point with band energies (20 atoms, 45 k-points, bands at 10 k-points, spin-polarised): 95 s on 16 vCPUs (AMD EPYC).", "PBEsol+U single point, 2 runs (20 atoms, 12 k-points, spin-polarised): 11 to 13 s each on 4 vCPUs (AMD EPYC).", "PBEsol+U search for the lowest filling of the orbitals (20 atoms, 12 k-points, spin-polarised, light settings): 76 s on 4 vCPUs (AMD EPYC).", "HSE06 single point with band energies (20 atoms, 45 k-points, bands at 10 k-points, spin-polarised): 7.8 min on 16 vCPUs (AMD EPYC).", "r²SCAN+U single point with independent-particle optics, 2 runs (20 atoms, 192 k-points, spin-polarised): 90 s (1 k-point for the optics, 45 empty bands) and 13 min (72 empty bands) on 16 vCPUs (AMD EPYC).", "Together these used 6.5 vCPU-hours."]}}